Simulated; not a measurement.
{"formula": "BaAu2BiSb", "space_group": "P4/nmm", "property": "Bader charges", "method": {"name": "r²SCAN+rVV10, with Bader's analysis of the density", "program": "our DFT code", "known_error": "In our tests on over 100 crystals, our DFT code's and VASP's mean charges of an element differed by 0.01 e in the median, and by about 0.3 e at most, in perchlorates, where our DFT code's match a calculation with all the electrons."}, "notes": ["Sites are numbered by element in the order of the structure's list, and are given only where an element's atoms differ by 0.05 e or more.", "A Bader charge is not an oxidation state: in a salt it's usually smaller, and in an alloy it also counts how the atoms share the space.", "Our own script averages the atoms' charges, and gives any maximum of the density on a bond between two like atoms of a non-metal or metalloid to those atoms.", "Electrons between the atoms, as in an electride, count as an atom's unless the density has a maximum there.", "The values leave out spin–orbit coupling."], "caution": "The crystal's structure or ground state is in some doubt; see the notes after the results.", "values": {"mean_charges_e": {"Ba": 1.35, "Au": -0.75, "Bi": 0.09, "Sb": 0.06}, "charges_of_unlike_sites_e": {"Au1": -0.66, "Au2": -0.84}, "mean_basin_volumes_Å3": {"Ba": 27.5, "Au": 26.9, "Bi": 29.7, "Sb": 25.9}}, "structure": {"origin_choice": 2, "cell": {"a": 4.908, "c": 11.358}, "sites": [["Ba", "2c", 0.25, 0.25, 0.2299], ["Au", "2a", 0.75, 0.25, 0], ["Au", "2c", 0.25, 0.25, 0.644], ["Bi", "2b", 0.75, 0.25, 0.5], ["Sb", "2c", 0.25, 0.25, 0.8785]], "relaxed_in": "r²SCAN+rVV10", "starting_structure": "a calculated one from the Open Quantum Materials Database"}, "ground_state": {"method": "r²SCAN+rVV10", "program": "our DFT code", "energy_above_hull_meV_per_atom": 5, "magnetic_order": "none"}, "notes_on_the_results": {"notes": ["The remaining notes are on the crystal's structure and ground state.", "The crystal lies 5 meV per atom above another structure of this formula, one from OQMD in space group P2_1/m."]}, "run_times": {"this_property": ["Our DFT code, r²SCAN+rVV10 single point with Bader charges (10 atoms, 294 k-points): 31 s on 4 vCPUs (AMD EPYC)."]}}